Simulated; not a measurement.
{"property": "formation energy and charge levels of a defect in a 2D semiconductor or insulator", "host": "monolayer WSe₂ (2H)", "formula": "WSe2", "defect": "Pb on a site of Se", "symbol": "Pb_Se", "series": ["Atoms on a site of Se, in monolayer WSe₂, with what is put in changing", "Monolayers with Pb on the site of an anion, with the host changing"], "method": "Plane-wave PAW DFT in our DFT code, on a free-standing monolayer that repeats only in its plane, with no symmetry and no vibrations. r²SCAN+rVV10 made 65 rough relaxations in a cell of 48 sites at one k-point, from different sites, remade bonds, random moves and net spins, and from the lowest neutral shapes among 120 relaxations in the learned potential PET-MAD and in another. r²SCAN+rVV10 relaxed the lowest few at each charge in the main cell of 108 sites at Γ, and HSE06, which has no dispersion here, relaxed the lowest few of those, and each charge's shape at the next. r²SCAN+rVV10 also tried HSE06's lowest. rev-vdW-DF2 relaxed only r²SCAN+rVV10's lowest, or failing that HSE06's. Each of these three functionals has its own lattice, which is held. Forces were brought under 0.025 eV/Å. The charges from −2 to +2 were tried. The screened hybrid is a single point on HSE06's structure. It is r²SCAN with a share of exact exchange that follows the sheet's calculated screening, from 6% at short range to 100% at long range. Spin–orbit coupling is only in the values that name it, which are single points with any moment along the normal. Each listed charge's lowest state in the main cell was tested by our DFT code's search for lower electronic states. A charged cell is corrected to a lone defect by our own form of the dielectric-slab correction (after Komsa and others, Phys. Rev. X 4, 031044), with r²SCAN+rVV10's static polarisabilities and the far atoms' potentials. The large cell has 243 sites.", "lab_check_and_known_error": "This kind missed its lab check for levels, sites and ionisation energies, and passed it for the type of doping. The levels were measured by tunnelling in Mo and W dichalcogenides on substrates, while these sheets are free, and are themselves uncertain by 0.1 to 0.35 eV. With spin–orbit shifts added, HSE06's one-electron levels missed 21 measured depths by 0.30 eV on average (14% of the gap, against a mark of 10%), mostly by being shallower, and ordered 87% of clearly different pairs rightly. Its charge transition levels missed 12 by 0.29 eV (15%), the screened hybrid's by 0.27 (14%), and both ordered only 55% rightly. HSE06 had the measured type of doping in 24 of 26 cases, and the site, shape or spin in 10 of 14, some of them measured on thicker crystals, and two hosts' ionisation energies missed by 3% on average. Before doubtful measurements were set aside those were 25 of 29, 10 of 15 and, for three hosts, 6%. No formation energy was checked against a measurement. In r²SCAN+rVV10, and mostly in Mo and W dichalcogenides, a cell about twice as large moved formation energies and levels by 0.02 eV on average (under 1% of the mean energy or gap), though a shallow carrier's can move by 0.2. In that functional VASP repeated 49 formation energies to 0.02 eV on average (0.7% of their mean size), and 99 levels to under 0.01 eV (0.3% of the gap). In 59 cases from across this kind, a search with three times the starts found an HSE06 state that was over 0.1 eV lower (4% of a typical gap) at 10 of 195 charges, by up to 0.85 eV, though at none in a Mo or W dichalcogenide.", "definitions": "A defect counts as named while its guests stay near their sites and no other atom leaves its own by most of a bond. Other defects of the same atoms, such as swaps, weren't searched in full. Charge transition levels are thermodynamic, between the lowest shapes and spins found at each charge, and include the weakly screened energy of charging a sheet in vacuum. Of the band gaps, only the screened hybrid's and G₀W₀'s have that energy too, so a level just beyond another method's edge (a negative depth) can be inside a free sheet's gap. The screened hybrid's depths can be a few tenths of an eV too large, as its gap is mostly wider than G₀W₀'s and lacks spin–orbit coupling. A substrate or a dielectric would narrow the gap, and make donors and acceptors shallower. A carrier spreads over the cell if its mean weight on the outer half of the atoms is over 60% of that on all. A charge that is only such a carrier isn't counted, and a method that doesn't hold a charge has no value for its levels. A defect that is positive at mid-gap acts as a donor, and one that is negative as an acceptor, while a neutral one may still be a deep trap. There two charges are given where a level lies within 0.1 eV, and a neutral defect's spread carrier counts as given up. The screening length is 2π times the in-plane polarisability. One-electron levels are Kohn–Sham eigenvalues above that method's valence band, aligned by the far atoms with no charge correction. They're among the ten bands on either side of the last filled one, less those that spread over the cell. Without spin or spin–orbit coupling each holds two electrons. HSE06's solid reservoirs have r²SCAN+rVV10's cells, which are scaled to its own minimum unless they hold layers, chains or molecules. In a limit that is rich in one of the host's elements, the monolayer sets the other's, and no further compound is considered. A method in which the monolayer is unstable against its elements has no such limits. Heights count from the bent sheet, and nearest atoms are in Å from the defect's middle, with z along the normal. Moments are Hirshfeld's. A small v is a vacancy.", "notes": ["In HSE06 the level to the charge +2 lies well inside the valence band, and isn't listed."], "host_values": {"lattice_constants_Å": {"HSE06": [3.287], "r²SCAN+rVV10": [3.299], "rev-vdW-DF2": [3.304]}, "bonds_in_HSE06_Å": {"W–Se": [2.52]}, "band_gap_eV": {"HSE06": 2.08, "screened hybrid": 2.58, "r²SCAN+rVV10": 1.7, "rev-vdW-DF2": 1.6, "r²SCAN+rVV10 with spin–orbit coupling": 1.41, "G₀W₀ from r²SCAN, on HSE06's structure": 2.35}, "valence_band_from_the_vacuum_eV": {"HSE06": -5.47, "screened hybrid": -5.77, "r²SCAN+rVV10": -5.34, "rev-vdW-DF2": -5.31, "r²SCAN+rVV10 with spin–orbit coupling": -5.09}, "static_screening_length_in_r²SCAN+rVV10_Å": 44.1, "formation_energy_eV_per_formula_unit": {"HSE06": -1.94, "r²SCAN+rVV10": -1.62, "rev-vdW-DF2": -1.48}}, "formation_energy_when_neutral_eV": {"from fcc Pb and solid Se (P3_121)": {"HSE06": 3.06, "r²SCAN+rVV10": 2.98, "rev-vdW-DF2": 2.9, "r²SCAN+rVV10 in the large cell": 2.98}, "on the two limits": "They are lower bounds, since a guest's own compounds with the host's elements may form first, which can raise them by several eV.", "W-rich, with Pb from fcc Pb": {"HSE06": 2.09, "r²SCAN+rVV10": 2.17, "rev-vdW-DF2": 2.16}, "Se-rich, with Pb from fcc Pb": {"HSE06": 3.06, "r²SCAN+rVV10": 2.98, "rev-vdW-DF2": 2.9}}, "charge_with_the_Fermi_level_at_mid_gap": {"HSE06": "0", "screened hybrid": "0", "r²SCAN+rVV10": "0", "rev-vdW-DF2": "0"}, "charges_stable_within_the_gap": {"HSE06": [1, 0, -1], "screened hybrid": [1, 0, -1]}, "charge_transition_levels": [{"transition": "(+1/0)", "from_the_vacuum_eV": {"HSE06": -5.18, "screened hybrid": -5.2, "r²SCAN+rVV10": -5.21, "rev-vdW-DF2": -5.17, "r²SCAN+rVV10 with spin–orbit coupling": -5.18, "r²SCAN+rVV10 in the large cell": -5.2}, "above_the_valence_band_eV": {"HSE06": 0.29, "screened hybrid": 0.56, "r²SCAN+rVV10": 0.14, "rev-vdW-DF2": 0.15, "r²SCAN+rVV10 with spin–orbit coupling": -0.09, "r²SCAN+rVV10 in the large cell": 0.14}, "below_the_conduction_band_eV": {"HSE06": 1.78, "screened hybrid": 2.01, "r²SCAN+rVV10": 1.56, "rev-vdW-DF2": 1.45, "r²SCAN+rVV10 with spin–orbit coupling": 1.5, "r²SCAN+rVV10 in the large cell": 1.56}}, {"transition": "(0/-1)", "from_the_vacuum_eV": {"HSE06": -4.07, "screened hybrid": -4.09, "r²SCAN+rVV10": -4.13, "rev-vdW-DF2": -4.21, "r²SCAN+rVV10 with spin–orbit coupling": -4.16, "r²SCAN+rVV10 in the large cell": -4.14}, "above_the_valence_band_eV": {"HSE06": 1.4, "screened hybrid": 1.67, "r²SCAN+rVV10": 1.21, "rev-vdW-DF2": 1.1, "r²SCAN+rVV10 with spin–orbit coupling": 0.93, "r²SCAN+rVV10 in the large cell": 1.21}, "below_the_conduction_band_eV": {"HSE06": 0.68, "screened hybrid": 0.9, "r²SCAN+rVV10": 0.49, "rev-vdW-DF2": 0.5, "r²SCAN+rVV10 with spin–orbit coupling": 0.48, "r²SCAN+rVV10 in the large cell": 0.5}}, {"transition": "(-1/-2)", "from_the_vacuum_eV": {"HSE06": -3.13, "screened hybrid": -3.15, "r²SCAN+rVV10": -3.19, "rev-vdW-DF2": -3.26, "r²SCAN+rVV10 with spin–orbit coupling": -3.18, "r²SCAN+rVV10 in the large cell": -3.21}, "above_the_valence_band_eV": {"HSE06": 2.34, "screened hybrid": 2.62, "r²SCAN+rVV10": 2.15, "rev-vdW-DF2": 2.06, "r²SCAN+rVV10 with spin–orbit coupling": 1.9, "r²SCAN+rVV10 in the large cell": 2.13}, "below_the_conduction_band_eV": {"HSE06": -0.27, "screened hybrid": -0.04, "r²SCAN+rVV10": -0.45, "rev-vdW-DF2": -0.46, "r²SCAN+rVV10 with spin–orbit coupling": -0.49, "r²SCAN+rVV10 in the large cell": -0.43}}], "agreement_of_the_methods": "HSE06, r²SCAN+rVV10 and rev-vdW-DF2 agree on the sign of the formation energy from the elements, and span 0.16 eV, or 5% of the largest. HSE06, screened hybrid, r²SCAN+rVV10 and rev-vdW-DF2 agree on its charge at mid-gap. From the vacuum, the 4 functionals' (+1/0) levels span 0.04 eV, or 2% of HSE06's gap. From the vacuum, the 4 functionals' (0/-1) levels span 0.14 eV, or 7% of HSE06's gap. From the vacuum, the 4 functionals' (-1/-2) levels span 0.13 eV, or 6% of HSE06's gap.", "states": [{"charge": 1, "method": "HSE06", "net_spin_μB": 1, "structure": "One Pb lies 0.84 Å outwards from a site of Se, with 3 W at 3.12 (×2) and 3.14 Å.", "largest_moments_μB": ["W 0.42", "Pb 0.15", "W 0.13"], "Bader_charges_e": ["Pb +0.62"], "one_electron_levels_in_the_gap_eV": {"HSE06": ["0.16: up, filled, 59% on W, 30% on Se, 12% on Pb", "0.94: up, empty, 54% on W, 28% on Se, 17% on Pb", "0.98: down, empty, 55% on W, 28% on Se, 18% on Pb", "1.03: down, empty, 53% on W, 28% on Se, 18% on Pb"], "r²SCAN+rVV10 with spin–orbit coupling": ["0.00: filled", "0.32: empty", "0.38: empty", "0.50: empty"]}, "charge_correction_eV": 0.78, "nearest_atoms": ["Pb 0.00 0.00 2.45", "W 1.61 0.83 -0.09", "W 0.11 -1.82 -0.09", "W -1.57 0.93 -0.10", "Se 1.62 2.74 1.61", "Se -1.54 -2.77 1.61", "Se 3.27 -0.05 1.62", "Se -3.20 0.00 1.62", "Se 1.69 -2.81 1.62", "Se -1.59 2.80 1.62", "Se 0.02 -0.01 -1.81"]}, {"charge": 0, "method": "HSE06", "net_spin_μB": 2, "structure": "One Pb lies 0.73 Å outwards from a site of Se, with 3 W at 3.05 Å.", "largest_moments_μB": ["W 0.41", "W 0.41", "W 0.41", "Pb 0.30"], "Bader_charges_e": ["Pb +0.46"], "one_electron_levels_in_the_gap_eV": {"HSE06": ["0.33 (×2): up, filled, 57% on W, 29% on Se, 13% on Pb", "1.30 (×2): down, empty, 54% on W, 27% on Se, 19% on Pb"], "r²SCAN+rVV10 with spin–orbit coupling": ["0.11: filled", "0.22: filled", "0.58: empty", "0.76: empty"]}, "nearest_atoms": ["Pb 0.00 0.00 2.36", "W 0.00 -1.86 -0.06", "W -1.61 0.93 -0.06", "W 1.61 0.93 -0.06", "Se 1.62 2.81 1.64", "Se -1.63 -2.81 1.64", "Se -1.62 2.81 1.64", "Se 1.62 -2.81 1.64", "Se 3.24 0.00 1.64", "Se -3.25 0.00 1.64", "Se 0.00 0.00 -1.73"], "next_states_found": [{"higher_by_eV": {"HSE06": 0.08}, "net_spin_μB": 0, "structure": "One Pb lies 0.74 Å outwards and 0.10 Å sideways from a site of Se, with 3 W at 3.03 and 3.06 (×2) Å."}]}, {"charge": -1, "method": "HSE06", "net_spin_μB": 1, "structure": "One Pb lies 0.64 Å outwards from a site of Se, with 3 W at 2.99 Å.", "largest_moments_μB": ["W 0.36", "W 0.28", "Pb 0.14", "W -0.07"], "Bader_charges_e": ["Pb +0.30"], "one_electron_levels_in_the_gap_eV": {"HSE06": ["0.65 (×2): up, filled, 57% on W, 28% on Se, 15% on Pb", "0.78: down, filled, 57% on W, 27% on Se, 16% on Pb", "1.55: down, empty, 55% on W, 27% on Se, 18% on Pb"], "r²SCAN+rVV10 with spin–orbit coupling": ["0.41: filled", "0.50: filled", "0.55: filled", "0.93: empty"]}, "charge_correction_eV": 0.75, "nearest_atoms": ["Pb 0.00 0.00 2.29", "W 1.59 1.01 -0.03", "W -1.58 1.03 -0.03", "W 0.02 -1.88 -0.03", "Se 3.23 0.04 1.64", "Se -3.22 0.05 1.64", "Se 1.62 2.89 1.65", "Se -1.61 -2.81 1.65", "Se -1.61 2.90 1.66", "Se 1.64 -2.82 1.66", "Se 0.01 0.02 -1.68"]}, {"charge": -2, "method": "HSE06", "net_spin_μB": 0, "structure": "One Pb lies 0.56 Å outwards from a site of Se, with 3 W at 2.93 Å.", "Bader_charges_e": ["Pb +0.15"], "one_electron_levels_in_the_gap_eV": {"HSE06": ["0.05: filled, 42% on Pb, 40% on W, 17% on Se", "0.99 (×2): filled, 57% on W, 26% on Se, 16% on Pb"], "r²SCAN+rVV10 with spin–orbit coupling": ["0.70 (×2): filled", "0.82 (×2): filled"]}, "charge_correction_eV": 3.04, "nearest_atoms": ["Pb 0.00 0.00 2.22", "W 0.00 -1.91 0.00", "W -1.65 0.96 0.00", "W 1.65 0.95 0.00", "Se 1.64 -2.84 1.66", "Se 1.64 2.84 1.66", "Se -3.28 0.00 1.67", "Se -1.64 2.84 1.67", "Se 3.28 0.00 1.67", "Se -1.64 -2.84 1.67", "Se 0.00 0.00 -1.62"]}], "lowest_neutral_shapes_of_the_search": [{"method": "r²SCAN+rVV10, roughly, in the small cell", "above_the_lowest_eV": 0.0, "net_spin_μB": 2, "structure": "One Pb lies 0.72 Å outwards from a site of Se, with 3 W at 3.05 Å."}, {"method": "r²SCAN+rVV10, roughly, in the small cell", "above_the_lowest_eV": 0.07, "net_spin_μB": 0, "structure": "One Pb lies 0.74 Å outwards and 0.11 Å sideways from a site of Se, with 3 W at 3.03, 3.05 and 3.07 Å."}], "run_times": ["r²SCAN+rVV10 single point in our DFT code (48 atoms): 18 s on 4 vCPUs (AMD EPYC).", "r²SCAN+rVV10 rough relaxations of the search, up to eight in turn, in our DFT code, 16 runs (48 atoms): 38 to 1,355 s each on 4 vCPUs (AMD EPYC, Intel Xeon).", "relaxations with a learned potential, and not DFT (48 atoms): 9 s on one shared H100.", "relaxations with the learned potential PET-MAD, and not DFT (48 atoms): 50 s on 16 vCPUs (Intel Xeon).", "r²SCAN+rVV10 single point in our DFT code, 7 runs (108 atoms): 36 to 357 s each on 16 vCPUs (AMD EPYC, Intel Xeon).", "r²SCAN+rVV10 relaxation in our DFT code, 6 runs (108 atoms): 79 to 229 s each on 16 vCPUs (AMD EPYC, Intel Xeon).", "HSE06 single point in our DFT code (108 atoms): 14 s on one H200.", "HSE06 relaxation in our DFT code, 11 runs (108 atoms): 13 to 26 s each on one H100.", "HSE06 search for a lower electronic state in our DFT code, 6 runs (108 atoms): 42 to 99 s each on one H100.", "r²SCAN+rVV10 search for a lower electronic state in our DFT code, 6 runs (108 atoms): 243 to 1,217 s each on 16 vCPUs (AMD EPYC, Intel Xeon).", "screened hybrid single point in our DFT code (108 atoms): 24 s on one H100.", "screened hybrid single point with a search for a lower electronic state in our DFT code, 5 runs (108 atoms): 48 to 147 s each on one H100.", "rev-vdW-DF2 single point in our DFT code (108 atoms): 27 s on 16 vCPUs (AMD EPYC).", "rev-vdW-DF2 relaxation with a search for a lower electronic state in our DFT code, 5 runs (108 atoms): 47 to 547 s each on 16 vCPUs (AMD EPYC, Intel Xeon).", "r²SCAN+rVV10 spin–orbit single point in our DFT code (108 atoms): 14 s on one H100.", "r²SCAN+rVV10 spin–orbit single point with a search for a lower electronic state in our DFT code, 5 runs (108 atoms): 19 to 50 s each on one H100.", "r²SCAN+rVV10 single point in our DFT code (243 atoms): 13 s on one H200.", "r²SCAN+rVV10 relaxation in our DFT code, 5 runs (243 atoms): 18 to 35 s each on one H100."]}